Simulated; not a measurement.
{"property": "capture of carriers at a defect's level", "host": "SiGe, ordered as zinc blende (the real alloy is random)", "formula": "SiGe", "space_group": "F-43m", "defect": "a vacancy of Ge next to a vacancy of Ge", "symbol": "v_Ge–v_Ge", "level": "(-1/-2)", "series": ["Capture at the levels of v_Ge–v_Ge in SiGe, ordered as zinc blende (the real alloy is random)", "Capture at the (-1/-2) level of v_Ge in SiGe, ordered as zinc blende (the real alloy is random), alone and with a neighbouring defect"], "method": "Every value is calculated by DFT, and not measured, in our plane-wave PAW DFT code. Each is under its method's name: the screened hybrid HSE06; DD-r²SCAN, which is r²SCAN with a share of 1/ε∞ = 0.081 of unscreened exact exchange; the middle-range hybrid HISS; or plain r²SCAN, whose gap is too narrow. The cell has 216 sites, on r²SCAN's lattice, with a shifted 2×2×2 k-mesh and smooth cutoffs centred on 360 eV (HSE06 and HISS) and 390 eV (DD-r²SCAN and r²SCAN). The defect's runs and the band edges take large frozen cores for Ge. Each charge's start came from a search of many sites, shapes and spins in r²SCAN and HSE06, on an earlier build. HSE06 relaxed those starts. To find two states that a downhill path joins, one charge's structure is then given the other charge and relaxed. Each method relaxed both states at those spins, and followed each along the line through the minima, with closed shells kept unpolarised. Lower electronic states were searched for at both minima's structures, and not at the other points. The points take a looser SCF tolerance than the default, which moved a test's energy by under 0.2 meV. Where the carrier leaves its orbital on the defect, the difference of the two curves is extended as a straight line. Levels have Kumagai and Oba's correction (Phys. Rev. B 89, 195205), and count from that method's own band edges. Cross-sections follow Alkauskas, Yan and Van de Walle (Phys. Rev. B 90, 075202), on each method's anharmonic curves. All take HSE06's electron–phonon coupling with the bands within 26 meV of the edge, uncorrected for the cell's charge, and a point charge's Sommerfeld factor at HSE06's harmonic mean mass. That analysis is by our own code. There is no spin–orbit coupling, dispersion term, vibrational entropy or narrowing of the gap by vibrations.", "lab_check": {"result": "This kind missed most of the marks that were set before it was compared with measurements. Only its levels passed. The figures are HSE06's, mostly for Si, Ge and GaN, and no gate oxide or silicon nitride was checked.", "levels": "Passed in HSE06 and DD-r²SCAN, and missed in the other two. 55 of 57 were found, and missed by 0.13 eV on average (10% of the gap), and by up to 0.67. DD-r²SCAN's missed by 0.13, HISS's by 0.18 and r²SCAN's by 0.28. Differences within a host missed by 0.14 eV, which is 90% of their mean size, though those over 0.2 eV had the right sign in 93% of pairs. The only three in oxides (Ga₂O₃ and ZnO) were all about 0.4 eV too shallow (34 to 71% of their depth). HSE06's gaps of GaN and AlN are 8% too narrow, and the other hybrids' 5 to 16% too wide. Oxides' gaps may be further off.", "relaxation_energies": "Missed. 20 were too large by 0.17 eV on average (53% of the measured mean), as an offset and not a factor, and the other hybrids' were larger still. In GaN about 0.07 eV of that comes from how the measured ones are defined. Changes within a host were good to 28%, and those over 0.1 eV had the right sign in 96% of pairs. Ten phonon energies were 37% too low, largely as they leave out the ions beyond the cell.", "light": "Missed. All 16 energies were too low, by 0.45 eV on average (17%; DD-r²SCAN's missed by 12% and HISS's by 11%) and by up to 1.3 in ZnO, though changes over 0.2 eV within a host all had the right sign. Ten widths in GaN were within 11% on average, but their order was unreliable.", "cross_sections": "Missed badly. 30 of 44 got a value. The 16 that release under three times their relaxation energy were off by a median factor of 10, and by up to 10⁵. The other 14 were off by a median factor of about 6,000, and by up to 10¹⁰ or more, nearly all too low, as were all 7 at attractive centres.", "barriers": "Missed. The cross-sections' own had a value for only 11, which missed by 0.02 eV on average, or as much as their size. Of the 16 classical barriers on the curves, 8 were under 0.1 eV, and the rest were 0.12 to 2.3 eV. So a high barrier or a small cross-section here doesn't show that the real capture is slow."}, "known_error": "A random sample, of 69 levels of 25 defects, was repeated in HSE06 in a cell about twice as large, at one k-point. In gaps over 2 eV the levels moved by 0.3% of the gap on average, the relaxation energies by 1.5% of their mean and the barriers by 5% of theirs. In narrower gaps those were 1.3%, 7% and 27%, the last mostly in a few cases. Cross-sections typically moved under twofold, but at worst by over 10⁵ (in Ge). By the later, fuller set of those repeats, about one in nine distances between the minima, and one in seven Huang–Rhys factors, moved by 10% or more. Searching 26 crossings in all coordinates changed their barriers by about 20% of their mean, and lowered 5 by over 0.1 eV. In a small cell, VASP's HSE06 repeated 172 sums of the two relaxation energies to 0.3% of their mean in the wider gaps, and to 0.5% in the narrower. In one more it ended in another electronic state, and was 55% higher. A barrier that rests on an extended curve is rough. Searching 61 defects again, with three times the random moves, found a lower state at 7 of their 183 stable charges (4%).", "definitions": "Q is the mass-weighted distance along the straight line from the higher charge's minimum (x = 0) to the lower's (x = 1). A charge's relaxation energy is its energy at the other's structure above its own minimum. Its phonon energy is from the cell's curvature along Q about that minimum, and its Huang–Rhys factor counts the phonons in its relaxation. A barrier on the curves is the least classical energy at which the two states meet, with the carrier at its band's edge. Tunnelling or a crossing off the line can make a real activation energy far lower, and a repulsive centre's field adds to it. Marcus's is (released − λ)²/4λ, for the mean relaxation energy λ, where the two are within twofold. A capture is inverted if it releases more than the final charge's relaxation energy. Light's energies are vertical ones, between the level and that band's edge. They're given where they lie in the gap and both charges keep the carrier on the defect, and don't show that it glows. A width is at half height, for a Gaussian. It takes one vibration along the line for all those in the cell, and so is narrower than they would give wherever soft and stiff ones both take part. A cross-section is for direct capture by many phonons alone, into one final structure, and is the coefficient over √(3kT/m), with the density-of-states mass. It leaves out capture through excited or hydrogen-like states, other vibrations, Auger capture and light, so a real one can be far larger. The carrier is taken to be in its band, though many oxides trap holes by themselves. A host's atom between the sites, with an empty site beside it, has sometimes just swung aside by about 1 Å, with its bonds whole. A small v is a vacancy.", "notes_with_values_in_HSE06_unless_they_name_another_method": ["Some of these results are doubtful; see the notes after them."], "band_gap_eV": {"HSE06": 1.09, "DD-r²SCAN": 1.1, "HISS": 1.35, "r²SCAN": 0.77}, "level_above_valence_band_eV": {"HSE06": 0.62, "DD-r²SCAN": 0.64, "HISS": 0.87, "r²SCAN": 0.47}, "distance_between_the_minima_u½Å": {"HSE06": 3.08, "DD-r²SCAN": 2.98, "HISS": 3.34, "r²SCAN": 2.41}, "longest_move_of_an_atom_Å": {"HSE06": 0.31, "DD-r²SCAN": 0.3, "HISS": 0.35, "r²SCAN": 0.23}, "states": [{"charge": -1, "net_spin_μB": 1, "structure_in_HSE06": "One Si lies between the sites, with 2 Si at 2.37 to 2.53 Å and 2 Ge at 2.44 to 2.51 Å. One Si lies between the sites, with 3 Si at 2.37 to 2.51 Å and 1 Ge at 2.59 Å. A 4-fold site of Si is empty, 1.04 Å from the Si and 2.38 Å from the Si. A 4-fold site of Si is empty, 4.47 Å from the Si and 2.97 Å from the Si. A 4-fold site of Ge is empty, 1.67 Å from the Si and 1.76 Å from the Si. A 4-fold site of Ge is empty, 4.66 Å from the Si and 2.49 Å from the Si. Those two atoms are 2.37 Å apart. Of the host's other atoms, these have drawn together: Ge–Ge from 3.92 to 2.75 Å and Si–Si from 3.92 to 2.59 Å.", "relaxation_energy_eV": {"HSE06": 0.12, "DD-r²SCAN": 0.12, "HISS": 0.2, "r²SCAN": 0.08}, "phonon_energy_meV": {"HSE06": 12, "DD-r²SCAN": 13, "HISS": 14, "r²SCAN": 12}, "Huang_Rhys_factor": {"HSE06": 9.9, "DD-r²SCAN": 9.2, "HISS": 14.0, "r²SCAN": 6.6}}, {"charge": -2, "net_spin_μB": 0, "structure_in_HSE06": "One Si lies between the sites, with 2 Si at 2.37 to 2.53 Å and 2 Ge at 2.45 to 2.51 Å. One Si lies between the sites, with 3 Si at 2.37 to 2.52 Å and 1 Ge at 2.58 Å. A 4-fold site of Si is empty, 1.03 Å from the Si and 2.38 Å from the Si. A 4-fold site of Si is empty, 4.45 Å from the Si and 2.94 Å from the Si. A 4-fold site of Ge is empty, 1.68 Å from the Si and 1.78 Å from the Si. A 4-fold site of Ge is empty, 4.65 Å from the Si and 2.48 Å from the Si. Those two atoms are 2.37 Å apart. Of the host's other atoms, these have drawn together: Ge–Ge from 3.92 to 2.72 Å and Si–Si from 3.92 to 2.58 Å.", "relaxation_energy_eV": {"HSE06": 0.25, "DD-r²SCAN": 0.24, "HISS": 0.31, "r²SCAN": 0.16}, "phonon_energy_meV": {"HSE06": 15, "DD-r²SCAN": 16, "HISS": 16, "r²SCAN": 15}, "Huang_Rhys_factor": {"HSE06": 16.0, "DD-r²SCAN": 15.0, "HISS": 19.0, "r²SCAN": 10.0}}], "electron_capture": {"reaction": "v_Ge–v_Ge(-1) + e⁻ → v_Ge–v_Ge(-2)", "centre": "repulsive", "energy_released_eV": {"HSE06": 0.47, "DD-r²SCAN": 0.46, "HISS": 0.48, "r²SCAN": 0.31}, "barrier_rests_on_an_extended_curve_in": "HSE06, DD-r²SCAN, HISS and r²SCAN", "barrier_on_the_curves_eV": {"HSE06": 0.04, "DD-r²SCAN": 0.04, "HISS": 0.02, "r²SCAN": 0.03}, "Marcus's_barrier_eV": {"HISS": 0.05}, "emitted_light_eV": {"HSE06": 0.22, "DD-r²SCAN": 0.22, "HISS": 0.16, "r²SCAN": 0.15}, "its_width_at_0_K_eV": {"HSE06": 0.15, "DD-r²SCAN": 0.15}, "absorbed_light_that_frees_the_carrier_eV": {"HSE06": 0.59, "DD-r²SCAN": 0.57, "HISS": 0.67, "r²SCAN": 0.38}, "direct_multiphonon_cross_section_at_300_K_cm²": {"HSE06": 4.2e-17, "DD-r²SCAN": 3.8e-17, "HISS": 7.5e-17, "r²SCAN": 4.9e-17}, "its_range_among_the_hybrids_in_decades": 0.3, "in_HSE06": {"coupling_eV_per_u½Å": 0.0056, "coupling_taken_at": "v_Ge–v_Ge(-2)", "Sommerfeld_factor_at_300_K": 0.045, "coefficient_at_300_K_cm³_per_s": 8.6e-10, "cross_section_cm²": {"150 K": 7.5e-18, "450 K": 7.7e-17}, "its_activation_energy_near_300_K_eV": 0.05}}, "hole_capture": {"reaction": "v_Ge–v_Ge(-2) + h⁺ → v_Ge–v_Ge(-1)", "centre": "attractive", "energy_released_eV": {"HSE06": 0.62, "DD-r²SCAN": 0.64, "HISS": 0.87, "r²SCAN": 0.47}, "barrier_on_the_curves_eV": {"HSE06": "not found, as the level stops moving", "DD-r²SCAN": "not found, as the level stops moving", "HISS": "not found, as the level stops moving", "r²SCAN": "not found, as the level stops moving"}, "Marcus's_barrier_eV": {"HISS": 0.38}, "emitted_light_eV": {"HSE06": 0.5, "DD-r²SCAN": 0.53, "HISS": 0.68, "r²SCAN": 0.39}, "its_width_at_0_K_eV": {"HSE06": 0.06, "DD-r²SCAN": 0.06, "HISS": 0.06, "r²SCAN": 0.06}, "absorbed_light_that_frees_the_carrier_eV": {"HSE06": 0.88, "DD-r²SCAN": 0.88, "HISS": 1.19, "r²SCAN": 0.62}, "no_cross_section": "The curves give none."}, "agreement_between_methods": {"the_level_lies": {"in the gap's upper half": "HSE06, DD-r²SCAN, HISS and r²SCAN"}, "the_electron's_capture_is": {"inverted": "HSE06, DD-r²SCAN, HISS and r²SCAN"}, "the_hole's_capture_is": {"inverted": "HSE06, DD-r²SCAN, HISS and r²SCAN"}, "range_of_λ_among_the_hybrids_as_percent_of_its_mean": 37}, "atoms_in_HSE06": {"orbital_that_takes_the_carrier": "By Löwdin's projections at x = 0.5 and one k-point, which can make like atoms differ, it has 39% on Ge4 (mostly p) and 6% on Si5 (mostly p), and 15% on the half of the atoms that is furthest from the defect.", "bonds_and_near_distances_that_change_most_Å_from_-1_to_-2": ["Si9–Ge4 2.390 → 2.424", "Ge2–Ge1 2.747 → 2.716", "Ge4–Si11 2.392 → 2.418", "Si10–Ge4 2.396 → 2.421", "Ge6–Si11 2.409 → 2.397", "Si8–Ge1 2.456 → 2.445"], "columns": "atom | place at x = 0, in Å from the defect's middle | move to x = 1, in Å | moments at x = 0 and 1, in μB", "nearest_atoms": ["Si1 | -0.12 -0.98 1.77 | -0.01 0.02 0.00 | 0.00 0.00", "Si2 | 0.07 -0.43 -0.53 | 0.01 0.02 0.00 | 0.01 0.00", "Ge1 | 1.91 1.40 -0.41 | 0.03 -0.01 -0.03 | 0.03 0.00", "Si3 | -1.98 0.31 -1.54 | 0.00 0.02 0.01 | 0.01 0.00", "Si4 | -2.10 2.09 -3.42 | -0.01 0.01 0.02 | 0.01 0.00", "Ge2 | 2.16 3.50 -2.17 | 0.01 -0.02 0.00 | 0.02 0.00", "Si5 | 0.66 -0.21 -3.61 | 0.00 0.01 0.00 | 0.03 0.00", "Si6 | -1.81 -2.84 1.94 | 0.00 0.01 0.00 | 0.00 0.00", "Ge3 | 1.89 -1.76 3.04 | -0.01 0.01 0.00 | 0.00 0.00", "Si7 | 0.78 -2.76 -1.14 | 0.00 0.01 0.00 | 0.00 0.00", "Ge4 | -0.68 3.79 0.39 | 0.16 -0.19 -0.19 | 0.41 0.00", "Ge5 | -0.81 0.93 3.13 | -0.03 0.03 -0.02 | 0.00 0.00", "Si8 | 3.53 -0.27 -1.19 | 0.02 -0.01 0.00 | 0.03 0.00", "Si9 | 0.68 5.20 1.75 | -0.09 -0.05 -0.06 | 0.04 0.00", "Si10 | -2.08 5.17 -0.97 | 0.03 -0.04 0.08 | 0.05 0.00", "Si11 | -2.10 2.42 1.75 | 0.04 0.09 -0.04 | 0.04 0.00", "Ge6 | -3.47 3.83 3.16 | 0.00 0.00 0.00 | 0.04 0.00"]}, "curves_in_HSE06": {"columns": "x | Q in u½Å | the cell's energy in eV above its own minimum, of v_Ge–v_Ge(-1) | of v_Ge–v_Ge(-2). Brackets mark a point that the curve leaves out, as one charge's electrons are changing their state there or before it, and a dash one that wasn't obtained.", "points": ["-3.70 | -11.39 | 2.417 | –", "-2.72 | -8.39 | 1.317 | (2.016)", "-1.75 | -5.39 | 0.586 | (1.367)", "-0.95 | -2.93 | 0.174 | (0.834)", "0.00 | 0.00 | 0.000 | 0.250", "0.25 | 0.77 | 0.010 | 0.144", "0.50 | 1.54 | 0.037 | 0.065", "0.75 | 2.31 | 0.076 | 0.017", "1.00 | 3.08 | 0.123 | 0.000", "1.73 | 5.32 | 0.354 | 0.148", "2.46 | 7.57 | 0.839 | 0.599", "3.23 | 9.96 | (1.636) | 1.371", "4.15 | 12.79 | (2.809) | 2.518"]}, "host_crystal": {"primitive_cell_Å": ["2.7734 -2.7734 0.0000", "-2.7734 0.0000 -2.7734", "2.7734 2.7734 0.0000"], "supercell_matrix": [[3, 6, 3], [3, 0, 3], [3, 0, -3]], "nearest_image_Å": 16.6, "means_over_directions_in_HSE06": {"optical_permittivity": 12.37, "static_permittivity": 12.4}, "masses_of_one_band_and_valley_in_HSE06": {"electron": {"density_of_states": 0.33, "harmonic_mean": 0.26}, "hole": {"density_of_states": 0.46, "harmonic_mean": 0.16}}}, "notes_on_the_results": {"notes_with_values_in_HSE06_unless_they_name_another_method": ["The search for starts, in HSE06 or r²SCAN, met a state well under its own lowest v_Ge–v_Ge(-1), at this charge or another, in which the host had rearranged further or another defect had formed. That state wasn't taken as a start.", "The search for starts, in HSE06 or r²SCAN, met a state well under its own lowest v_Ge–v_Ge(-2), at this charge or another, in which the host had rearranged further or another defect had formed. That state wasn't taken as a start.", "In HSE06, DD-r²SCAN, HISS and r²SCAN the level stops moving along the line before it reaches the valence band. An excited state, which an extended curve may follow, or other motions could still take it there, so this doesn't show that holes are captured slowly.", "In HSE06, DD-r²SCAN and HISS the carrier moves to other atoms on the way to the valence band, and the curves follow it. Its first orbital might still reach the band."]}, "run_times": ["HSE06 relaxation and search for lower electronic states in our DFT code, 3 runs (214 atoms): 47 to 51 s each on one H100.", "HSE06 in our DFT code: both charges' relaxations, the points of both curves, and the searches for lower electronic states (214 atoms): 364 s on one H100.", "HSE06 relaxation of the perfect supercell, and band edges in the primitive cell, in our DFT code (216 atoms): 20 s on one H200.", "HSE06 electron–phonon couplings with the band edges in our DFT code (214 atoms): 294 s on one H100.", "DD-r²SCAN in our DFT code: both charges' relaxations, the points of both curves, and the searches for lower electronic states (214 atoms): 570 s on one H100.", "DD-r²SCAN relaxation of the perfect supercell, and band edges in the primitive cell, in our DFT code (216 atoms): 28 s on one H200.", "HISS in our DFT code: both charges' relaxations, the points of both curves, and the searches for lower electronic states (214 atoms): 376 s on one H100.", "HISS relaxation of the perfect supercell, and band edges in the primitive cell, in our DFT code (216 atoms): 24 s on one H200.", "r²SCAN in our DFT code: both charges' relaxations, the points of both curves, and the searches for lower electronic states (214 atoms): 3,668 s on 32 vCPUs (AMD EPYC 9755).", "r²SCAN relaxation of the perfect supercell, and band edges in the primitive cell, in our DFT code (216 atoms): 45 s on 32 vCPUs (AMD EPYC)."]}